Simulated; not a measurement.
{"material": "amorphous SiO₂/largely crystalline HfO₂ with an oxide layer of 50% Dy and 50% Po", "family": "dipole layers between amorphous silica and largely crystalline hafnia", "design": {"dopant": "Dy", "codopant": "Po", "share": 50}, "added_cations_1e14_per_cm2": {"Dy": 3.63, "Po": 3.63}, "method": "Learned potentials made this structure. NEP89 quenched the two films, and PET-MAD relaxed them, and then, with every mass set to 25 u, melted the middle of the stack at 5000 K, held it at 3200 K for 4.5 ps, cooled it to 1400 K in 9 ps and then to 100 K, and relaxed it. r²SCAN in our DFT code at 500 eV (PAW, Γ point, dipole correction) then relaxed it for up to 12 steps, towards 0.12 eV/Å. Atoms tagged 0 stayed where the potentials put them, and those tagged 2 moved as one body. The undoped stacks' and crystalline oxides' values were calculated beforehand in our DFT code, with the same PAW files. A threshold shift is the vacuum step of a blank, which is the same stack with a layer of HfO₂, less this stack's. The learned potential is poor for open 4f shells, so it melted Y in place of Dy, and only the DFT relaxation tells the two apart. There Dy is trivalent, with its 4f electrons held in the core, so their levels are left out of the gap.", "check_against_measurements": "This method missed its check: for six elements, differences between mean shifts were 0.32 V off, where 0.25 was allowed and predicting no change gives 0.44. That supports a large change's direction, and not its size. The other quantities are unchecked. Measured with Dy alone, in other stacks: about −0.25 V from a 1 nm cap, of which an unknown share reached the interface (Van Elshocht et al., Journal of Vacuum Science and Technology B 27, 209, 2009). No measured shift was compared for Po.", "limits": "There is no silicon channel, gate metal or fixed charge, and the layer was put at the interface by hand. The potentials have no explicit long-range electrostatics. PET-MAD's energies favour large dipoles more than r²SCAN's do, so it probably exaggerates differences between layers. The slab's free faces can set its gap. The melt's height is fixed by an assumed volume for each oxide, which the added thickness mostly repeats.", "note": "This is one small glass. Its step scatters from glass to glass by 0.6 to 1.2 V, depending on the layer, so only the mean of many is a prediction. A state's shares are as our DFT code divides it among the atoms, and another division would give other shares.", "caution": "Some of these results are doubtful; see the notes after them.", "zero_of_the_shifts": "The blank only adds HfO₂ to HfO₂, which should shift nothing, yet its vacuum step lies 0.26 ± 0.05 V from that of the stack with no layer, for an unknown cause. So the zero of these shifts is unsure by about that much, and those from the blank were mostly more negative than the measured ones.", "threshold_shift_of_all_cells_V": {"mean": -0.681, "standard_error": 0.073, "cells": 126, "mean_from_the_stack_with_no_layer": -0.402}, "r2SCAN": {"vacuum_step_hafnia_less_silica_eV": -0.945, "slab_gap_eV": 2.9, "highest_filled_state_shares": {"Si": 0.0, "O": 0.96, "Hf": 0.04, "Dy": 0.0, "Po": 0.0}, "lowest_empty_state_shares": {"Si": 0.01, "O": 0.49, "Hf": 0.03, "Dy": 0.01, "Po": 0.45}, "threshold_shift_V": -1.197, "largest_force_left_eV_per_angstrom": 0.406, "dopants": {"Dy": {"effective_coordination_number": 5.19, "oxygen_bond_angstrom": 2.254, "share_of_its_oxygens_on_Si": 0.2, "share_of_its_oxygens_on_Hf": 0.7}, "Po": {"effective_coordination_number": 3.6, "oxygen_bond_angstrom": 2.081, "share_of_its_oxygens_on_Si": 0.27, "share_of_its_oxygens_on_Hf": 0.53}}, "Si_O_Si_bridges": 41, "oxygens_on_one_Si": 14, "O_O_bonds": 0}, "structure_from_the_learned_potentials": {"cell_angstrom": [10.5, 10.5, 30.0], "elements": "Si Si O O O Si O Si Si O O Si O O Si O O O O O O Si O O Si Si Si Si O O O Si O O O O Si O Si O O O O O Si O O O Si O O Si O Si O O Si O O O Si O Si O O O O O Si O Si O Hf O Hf O O O O O O O O O Hf Hf Hf Hf O O O O O O O Hf Hf Hf O O O O O Hf Hf O O O O Hf O Hf O O O Hf O Hf Hf O Hf O O Hf O O O O Hf Hf Hf O Hf O O O O O Hf O Hf O O O Dy O O O O O Po O Po O O Dy O O O O O Dy O Po Dy Po", "tags": "1101001110111000010010110100001001100010000000110111110001011111001110111111111111212121212221121122212222212222121221221212122121211121211112221111111111111111111111", "positions_angstrom": [[0.843, 4.004, 13.384], [5.71, 7.504, 9.772], [6.332, 1.3, 5.466], [2.057, 5.594, 10.198], [5.314, 8.679, 8.674], [4.929, 1.329, 6.32], [4.387, 1.794, 11.994], [8.019, 3.672, 10.842], [1.186, 10.166, 11.848], [9.841, 3.925, 7.193], [6.516, 3.21, 11.253], [6.944, 10.492, 12.938], [0.877, 3.56, 11.838], [1.359, 10.039, 5.713], [8.41, 9.022, 7.66], [3.289, 8.158, 5.893], [5.456, 6.79, 6.689], [8.36, 4.944, 11.816], [3.045, 9.826, 7.906], [9.927, 9.384, 7.231], [4.486, 6.581, 10.29], [8.284, 3.799, 7.655], [0.847, 1.066, 11.118], [9.165, 7.976, 11.521], [10.483, 0.13, 6.358], [8.596, 5.077, 13.46], [7.74, 1.018, 6.24], [6.879, 6.454, 7.384], [4.402, 2.863, 6.4], [0.426, 1.409, 7.228], [0.257, 9.87, 13.134], [3.821, 6.833, 6.672], [3.861, 0.31, 5.63], [4.143, 5.597, 15.072], [9.673, 3.577, 16.984], [8.003, 7.577, 7.055], [0.567, 2.962, 7.619], [3.082, 6.84, 8.15], [0.24, 2.511, 10.768], [7.867, 2.301, 7.227], [8.279, 9.181, 9.252], [9.19, 0.723, 5.487], [6.716, 6.516, 9.003], [3.444, 5.372, 6.046], [4.472, 10.071, 8.679], [1.948, 3.514, 7.045], [0.547, 2.808, 14.431], [4.263, 10.401, 10.238], [2.856, 9.693, 6.276], [9.934, 0.477, 15.752], [9.138, 2.511, 11.062], [3.382, 5.795, 9.354], [6.555, 8.128, 10.985], [6.929, 1.778, 17.661], [8.104, 3.951, 9.247], [0.556, 2.949, 9.238], [3.469, 4.04, 6.995], [1.121, 9.113, 10.586], [7.447, 10.14, 7.022], [7.582, 8.265, 19.03], [5.684, 2.628, 12.508], [1.554, 7.215, 12.448], [3.786, 4.158, 14.42], [3.483, 2.78, 15.254], [3.98, 4.497, 8.5], [5.157, 0.792, 7.854], [5.037, 3.796, 13.435], [7.783, 10.291, 11.571], [4.178, 0.202, 11.811], [7.414, 4.981, 6.959], [8.018, 8.853, 10.826], [8.33, 3.634, 14.142], [7.826, 6.757, 20.338], [9.225, 0.222, 20.33], [7.555, 1.425, 20.473], [2.34, 5.471, 20.741], [2.959, 10.416, 16.329], [0.365, 7.812, 18.482], [9.414, 5.375, 20.656], [8.89, 8.264, 16.475], [7.246, 0.397, 18.482], [9.208, 2.726, 20.865], [2.383, 9.613, 24.525], [5.835, 7.89, 20.893], [2.381, 2.929, 23.0], [2.232, 3.989, 19.345], [5.88, 8.178, 23.005], [9.699, 9.333, 14.748], [4.131, 6.774, 22.519], [5.8, 8.846, 16.926], [9.382, 9.609, 24.53], [7.63, 9.296, 22.713], [2.38, 1.553, 24.472], [4.237, 10.488, 18.838], [3.979, 4.934, 18.894], [4.133, 0.263, 24.097], [0.603, 6.645, 20.417], [9.208, 2.477, 15.48], [2.381, 6.803, 24.475], [0.631, 9.296, 22.71], [0.634, 6.775, 22.518], [4.279, 8.253, 14.808], [0.631, 4.046, 22.707], [5.881, 2.93, 23.0], [7.632, 0.262, 24.098], [2.379, 4.361, 24.526], [7.629, 6.776, 22.519], [6.17, 5.508, 20.122], [4.13, 1.525, 22.516], [7.632, 5.513, 24.098], [0.634, 1.524, 22.514], [9.381, 2.928, 22.999], [5.447, 2.339, 17.839], [5.882, 4.357, 24.529], [5.786, 2.665, 20.755], [4.131, 5.513, 24.1], [7.632, 1.524, 22.515], [5.775, 9.152, 19.196], [0.632, 5.512, 24.097], [9.382, 6.8, 24.472], [0.545, 1.162, 20.369], [4.132, 4.047, 22.712], [2.269, 7.948, 20.781], [9.381, 8.178, 23.004], [0.556, 2.763, 19.184], [4.134, 9.299, 22.708], [9.381, 1.548, 24.468], [9.496, 7.932, 20.885], [2.382, 8.179, 23.002], [4.18, 1.243, 20.429], [0.632, 0.263, 24.096], [4.197, 7.808, 18.911], [4.182, 6.489, 20.388], [0.699, 0.114, 18.578], [5.881, 9.607, 24.534], [5.938, 0.091, 20.712], [9.382, 4.359, 24.527], [2.627, 2.731, 20.844], [5.808, 4.245, 18.575], [0.704, 7.913, 15.337], [9.469, 4.009, 19.108], [5.882, 1.547, 24.467], [7.632, 4.047, 22.71], [5.878, 6.798, 24.475], [2.432, 7.076, 14.3], [0.714, 5.257, 18.738], [2.749, 10.226, 12.398], [2.359, 0.227, 20.63], [6.234, 5.237, 17.029], [7.7, 9.72, 14.14], [10.045, 6.607, 16.972], [10.272, 5.239, 13.6], [2.013, 1.804, 16.393], [5.362, 9.98, 12.71], [7.686, 2.874, 18.738], [2.409, 9.27, 18.978], [2.895, 2.575, 17.978], [2.331, 4.644, 13.739], [8.608, 5.878, 18.376], [7.471, 1.71, 16.187], [7.756, 6.22, 14.217], [9.252, 9.575, 18.414], [6.675, 1.57, 13.274], [4.878, 10.011, 15.572], [6.087, 6.703, 15.588], [0.558, 7.156, 10.768]]}, "structure_after_r2SCAN": {"cell_angstrom": [10.5, 10.5, 30.0], "elements": "Si Si O O O Si O Si Si O O Si O O Si O O O O O O Si O O Si Si Si Si O O O Si O O O O Si O Si O O O O O Si O O O Si O O Si O Si O O Si O O O Si O Si O O O O O Si O Si O Hf O Hf O O O O O O O O O Hf Hf Hf Hf O O O O O O O Hf Hf Hf O O O O O Hf Hf O O O O Hf O Hf O O O Hf O Hf Hf O Hf O O Hf O O O O Hf Hf Hf O Hf O O O O O Hf O Hf O O O Dy O O O O O Po O Po O O Dy O O O O O Dy O Po Dy Po", "tags": "1101001110111000010010110100001001100010000000110111110001011111001110111111111111212121212221121122212222212222121221221212122121211121211112221111111111111111111111", "positions_angstrom": [[0.917, 3.951, 13.337], [5.706, 7.501, 9.774], [6.332, 1.3, 5.466], [2.023, 5.617, 10.151], [5.314, 8.679, 8.674], [4.929, 1.329, 6.32], [4.448, 1.855, 11.946], [8.071, 3.732, 10.848], [1.23, 10.181, 11.761], [9.841, 3.925, 7.193], [6.569, 3.349, 11.334], [6.942, 10.508, 12.861], [0.942, 3.585, 11.772], [1.359, 10.039, 5.713], [8.41, 9.022, 7.66], [3.289, 8.158, 5.893], [5.456, 6.79, 6.689], [8.518, 5.055, 11.712], [3.045, 9.826, 7.906], [9.927, 9.384, 7.231], [4.48, 6.577, 10.288], [8.284, 3.799, 7.655], [0.857, 1.072, 11.047], [9.192, 8.027, 11.511], [10.483, 0.13, 6.358], [8.701, 5.102, 13.368], [7.74, 1.018, 6.24], [6.879, 6.454, 7.384], [4.402, 2.863, 6.4], [0.426, 1.409, 7.228], [0.262, 9.886, 13.007], [3.821, 6.833, 6.672], [3.861, 0.31, 5.63], [4.135, 5.603, 15.093], [9.671, 3.607, 16.679], [8.003, 7.577, 7.055], [0.567, 2.962, 7.619], [3.082, 6.84, 8.15], [0.256, 2.523, 10.757], [7.867, 2.301, 7.227], [8.279, 9.181, 9.252], [9.19, 0.723, 5.487], [6.716, 6.516, 9.003], [3.444, 5.372, 6.046], [4.472, 10.071, 8.679], [1.948, 3.514, 7.045], [0.577, 2.687, 14.265], [4.253, 10.436, 10.218], [2.856, 9.693, 6.276], [9.876, 0.355, 15.676], [9.159, 2.543, 11.087], [3.374, 5.796, 9.348], [6.56, 8.111, 10.99], [6.972, 1.784, 17.338], [8.104, 3.951, 9.247], [0.556, 2.949, 9.238], [3.469, 4.04, 6.995], [1.226, 9.099, 10.523], [7.447, 10.14, 7.022], [7.698, 8.334, 18.71], [5.728, 2.676, 12.537], [1.487, 7.18, 12.393], [3.795, 4.111, 14.534], [3.389, 2.86, 15.455], [3.98, 4.497, 8.5], [5.157, 0.792, 7.854], [5.058, 3.747, 13.547], [7.751, 10.325, 11.482], [4.186, 0.272, 11.777], [7.414, 4.981, 6.959], [8.015, 8.857, 10.818], [8.346, 3.62, 13.903], [7.887, 6.803, 20.007], [9.366, 0.298, 19.882], [7.629, 1.418, 20.137], [2.393, 5.482, 20.476], [2.878, 10.284, 16.228], [0.394, 7.87, 18.168], [9.475, 5.405, 20.338], [8.843, 8.193, 16.209], [7.312, 0.4, 18.143], [9.318, 2.756, 20.516], [2.426, 9.668, 24.188], [5.885, 7.936, 20.551], [2.423, 2.984, 22.662], [2.28, 4.052, 19.098], [5.923, 8.232, 22.668], [9.686, 9.27, 14.553], [4.174, 6.829, 22.182], [5.85, 8.847, 16.639], [9.425, 9.664, 24.193], [7.673, 9.351, 22.375], [2.423, 1.608, 24.135], [4.299, 10.431, 18.503], [4.009, 4.93, 18.595], [4.176, 0.318, 23.76], [0.636, 6.695, 20.109], [9.24, 2.457, 15.22], [2.424, 6.858, 24.138], [0.674, 9.351, 22.372], [0.677, 6.83, 22.181], [4.232, 8.236, 14.624], [0.674, 4.101, 22.37], [5.924, 2.984, 22.662], [7.675, 0.317, 23.761], [2.422, 4.416, 24.189], [7.672, 6.831, 22.182], [6.209, 5.545, 19.846], [4.173, 1.58, 22.178], [7.674, 5.568, 23.761], [0.676, 1.579, 22.177], [9.424, 2.983, 22.662], [5.494, 2.318, 17.535], [5.925, 4.412, 24.192], [5.82, 2.733, 20.356], [4.174, 5.568, 23.763], [7.675, 1.579, 22.178], [5.863, 9.167, 18.871], [0.675, 5.567, 23.76], [9.424, 6.854, 24.135], [0.665, 1.263, 20.071], [4.174, 4.102, 22.374], [2.33, 7.957, 20.441], [9.424, 8.233, 22.666], [0.631, 2.776, 18.716], [4.177, 9.354, 22.371], [9.424, 1.603, 24.131], [9.547, 7.963, 20.568], [2.425, 8.234, 22.665], [4.181, 1.298, 19.997], [0.675, 0.318, 23.758], [4.264, 7.779, 18.565], [4.249, 6.512, 20.076], [0.901, 0.254, 18.112], [5.923, 9.662, 24.196], [5.994, 0.163, 20.347], [9.425, 4.414, 24.19], [2.497, 2.737, 20.59], [5.832, 4.182, 18.382], [0.714, 7.901, 15.165], [9.506, 4.032, 18.786], [5.925, 1.602, 24.13], [7.675, 4.102, 22.372], [5.921, 6.853, 24.137], [2.44, 6.991, 14.212], [0.783, 5.294, 18.436], [2.762, 10.304, 12.37], [2.402, 0.221, 20.269], [6.324, 5.19, 16.85], [7.691, 9.676, 14.015], [10.047, 6.62, 16.706], [10.362, 5.196, 13.615], [1.961, 1.618, 16.659], [5.353, 10.018, 12.669], [7.753, 2.852, 18.429], [2.489, 9.213, 18.644], [3.088, 2.286, 18.183], [2.385, 4.6, 13.722], [8.637, 5.894, 18.092], [7.502, 1.712, 15.868], [7.896, 6.239, 14.164], [9.325, 9.683, 17.945], [6.713, 1.572, 13.23], [4.791, 9.973, 15.394], [6.133, 6.687, 15.452], [0.562, 7.184, 10.7]]}, "notes_on_the_results": {"known_limit": "Where our DFT code holds a lanthanide's 4f shell in the core, it uses pslibrary's PAW files with an added f projector. That projector was set by agreement with VASP, so a repeat in VASP isn't wholly independent. "}, "run_times": ["melt and quench of 2 cells with the learned potential PET-MAD, 64 runs (166 atoms): 2,064 to 7,037 s each on 4 vCPUs (AMD EPYC, Intel Xeon).", "r²SCAN relaxation in our DFT code, 128 runs (166 atoms): 518 to 2,985 s each on 16 vCPUs (AMD EPYC, Intel Xeon).", "HSE06 single point in our DFT code, 4 runs (166 atoms): 875 to 1,582 s each on 16 vCPUs (AMD EPYC, Intel Xeon)."]}